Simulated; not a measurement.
{"formula": "BaFeRuAs2", "space_group": "I-4m2", "property": "Bader charges", "method": {"name": "r²SCAN, with Bader's analysis of the density", "program": "our DFT code", "known_error": "In our tests on over 100 crystals, our DFT code's and VASP's mean charges of an element differed by 0.01 e in the median, and by about 0.3 e at most, in perchlorates, where our DFT code's match a calculation with all the electrons."}, "notes": ["A Bader charge is not an oxidation state: in a salt it's usually smaller, and in an alloy it also counts how the atoms share the space.", "Our own script averages the atoms' charges, and gives any maximum of the density on a bond between two like atoms of a non-metal or metalloid to those atoms.", "Electrons between the atoms, as in an electride, count as an atom's unless the density has a maximum there.", "The remaining notes are on the crystal's structure and ground state.", "r²SCAN puts the magnetic metals Cr, Fe and Co too low in energy beside many of their compounds, so one that has been made can seem unstable, most of all where that element is among its competing phases.", "r²SCAN can give a metal moments that are too large, or that the real one lacks, and can choose the wrong order."], "structure": {"cell": {"a": 4.024, "c": 13.074}, "sites": [["Ba", "2a", 0, 0, 0], ["Fe", "2c", 0, 0.5, 0.25], ["Ru", "2d", 0, 0.5, 0.75], ["As", "4e", 0, 0, 0.3538]], "relaxed_in": "r²SCAN", "starting_structure": "a calculated one from the Materials Project"}, "values": {"mean_charges_e": {"Ba": 1.31, "Fe": 0.54, "Ru": -0.23, "As": -0.81}, "mean_basin_volumes_Å3": {"Ba": 26.3, "Fe": 12.6, "Ru": 19.1, "As": 23.9}}, "ground_state": {"method": "r²SCAN", "program": "our DFT code", "energy_above_hull_meV_per_atom": 58, "magnetic_order": "antiferromagnetic"}, "run_times": {"this_property": ["Our DFT code, r²SCAN single point with Bader charges (10 atoms, 420 k-points, spin-polarised): 83 s on 16 vCPUs (AMD EPYC)."]}}